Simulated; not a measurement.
{"formula": "LiMoSiO4", "space_group": "Cmcm", "property": "refractive index and optical absorption", "method": {"name": "r²SCAN+U by independent particles, moved to HSE06's gap, without excitons, local fields, phonons or spin–orbit coupling", "program": "dft", "known_error": "We have no test on magnets, and in our tests on 54 other crystals with direct gaps over 1.2 eV, it missed the refractive index measured below the gap by 3% on average."}, "notes": ["In a magnet one shift for all transitions is crude, and those within an ion's own shell, which colour many such crystals, are missing.", "The onsets share the error of HSE06's gap. In our one test on a magnet of a 4d or 5d metal HSE06's gap was about 2 eV wider than the measured one, and in 44 magnetic insulators of 3d metals it missed by 0.7 eV on average.", "The remaining notes are on the crystal's structure and ground state.", "The gap in r²SCAN+U may be too narrow, but a U on Mo or W can also open a gap in a crystal that is really a metal.", "r²SCAN+U can choose the wrong magnetic order, or give one to a crystal that really has none."], "caution": "Some of these results are doubtful; see the notes after them.", "values": {"refractive_index_at_long_wavelengths": 1.94, "electronic_permittivity": 3.75, "refractive_index_at_589_nm": 1.98, "refractive_index_at_589_nm_by_polarisation": {"along a": 1.94, "along b": 1.98, "along c": 2.02}, "birefringence_at_long_wavelengths": 0.07, "birefringence_at_589_nm": 0.08, "abbe_number": 30, "onset_of_direct_absorption_at_1_per_μm_eV": 3.98, "onset_above_band_gap_eV": 0.7, "onset_of_direct_absorption_at_10_per_μm_eV": 4.53, "direct_absorption_at_589_nm_per_μm": 0, "efficiency_of_an_ideal_solar_cell_0.5_μm_thick_by_direct_absorption_percent": 0.2}, "structure": {"cell": {"a": 5.612, "b": 8.491, "c": 6.161}, "sites": [["Li", "4c", 0, 0.3372, 0.25], ["Mo", "4a", 0, 0, 0], ["Si", "4c", 0, 0.6502, 0.25], ["O", "8f", 0, 0.2464, 0.5326], ["O", "8g", 0.2309, 0.5258, 0.25]], "relaxed_in": "r²SCAN+U (U = 2.7 eV on Mo)", "starting_structure": "a calculated one from the Alexandria database"}, "ground_state": {"method": "r²SCAN+U", "program": "dft", "energy_above_hull_meV_per_atom": 0, "magnetic_order": "antiferromagnetic"}, "notes_on_the_results": {"notes": ["Every transition is moved down by 0.32 eV, which makes the least direct gap 3.37 eV, as in HSE06. The band gap in HSE06 is 3.28 eV, and without phonons nothing is absorbed between the two.", "The transition across r²SCAN+U's least direct gap is forbidden or nearly so: its Kane energy 2|p|²/m is under 0.01 eV. The first transition at that point whose mean Kane energy is 1 eV or more lies 2.71 eV higher.", "Direct absorption that is under 1 per μm, but can still matter in a thick piece, begins at the least direct gap of 3.37 eV.", "Some polarisation reaches 1 per μm at 3.84 eV, and at 4.10 eV all of them do, a spread of 0.26 eV. By axis, it is first reached at 3.85 eV along a, 4.06 eV along b and 4.10 eV along c. In between, the strongest absorption falls back to 1.1 per μm, at 3.94 eV.", "Up to 10 eV, the mean ε₂, smoothed by 0.1 eV, has peaks of 1.9 at 4.6 eV and 4.3 at 8.2 eV.", "The order of its spins splits polarisations that the given structure makes alike, so the spread of the onsets is unsure, and the birefringence may owe something to that order.", "HSE06 can hold up moments and open a false gap in a compound of a 4d or 5d metal that is really a metal, as many ruthenates and molybdates are.", "The remaining notes are on the crystal's structure and ground state.", "A U works against bonds between atoms of Mo or W, and favours moments in their place. In this crystal, atoms of Mo or W have moments, and their polyhedra share edges or faces. Not all such neighbours really bond. But if these do, their moments, their couplings and the gap may be false, and a form with shorter bonds may be more stable. An oxide may also seem much more stable than it is: of 36 with such moments, the U lowered the energy above the hull in 28, and by over 100 meV per atom in 11."]}, "run_times": {"this_property": ["HSE06 single point with band energies (28 atoms, 24 k-points, bands at 5 k-points, spin-polarised): 20 s on 16 vCPUs (AMD EPYC).", "PBEsol+U single point (28 atoms, 12 k-points, spin-polarised): 11 s on 4 vCPUs (Intel Xeon).", "HSE06 single point (28 atoms, 24 k-points, spin-polarised): 79 s on 16 vCPUs (Intel Xeon).", "r²SCAN+U single point with independent-particle optics (28 atoms, 140 k-points, 70-point k-mesh for the optics, 180 bands, k·p interpolation between the k-points, spin-polarised): 98 s on 16 vCPUs (Intel Xeon).", "r²SCAN+U single point with independent-particle optics (28 atoms, 140 k-points, 1 k-point for the optics, 64 empty bands, spin-polarised): 37 s on 16 vCPUs (Intel Xeon).", "Together these used 63 vCPU-minutes."]}}